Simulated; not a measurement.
{"formula": "K5LiAs2", "space_group": "P6_3/mmc", "property": "relaxed structure and formation energy", "method": {"name": "r²SCAN+rVV10", "program": "dft"}, "notes": ["A learned potential took the relaxation's first steps, and DFT finished it. No distortion of lower symmetry was looked for, except any that an order of spins or orbitals brings, so the crystal may be unstable against one.", "The hull is built from a list of measured and predicted phases of these elements, in the same method. Most of those were relaxed by a learned potential and then loosely by DFT, which in a few left the potential's cell as it was.", "A label such as K1 counts that element's sites, in the structure's order.", "The formation energy is relative to bcc K, bcc Li and grey As.", "Our list of phases has no other structure of this formula, so none was compared."], "caution": "Some of these results are doubtful; see the notes after them.", "structure": {"cell": {"a": 5.742, "c": 19.141}, "sites": [["K", "2c", "1/3", "2/3", 0.25], ["K", "4e", 0, 0, 0.1326], ["K", "4f", "1/3", "2/3", 0.0511], ["Li", "2d", "1/3", "2/3", 0.75], ["As", "4f", "1/3", "2/3", 0.624]], "relaxed_in": "r²SCAN+rVV10", "before_relaxation": {"source": "a calculated one from the Alexandria database", "space_group": "P6_3/mmc", "cell": {"a": 5.824, "c": 19.472}, "sites": [["K", "2c", "1/3", "2/3", 0.25], ["K", "4e", 0, 0, 0.1349], ["K", "4f", "1/3", "2/3", 0.05], ["Li", "2d", "1/3", "2/3", 0.75], ["As", "4f", "1/3", "2/3", 0.6244]]}}, "values": {"formation_energy_eV_per_atom": -0.519, "energy_above_hull_meV_per_atom": 10, "cohesive_energy_eV_per_atom": 2.06, "band_gap_eV": 0.62, "gap_is_direct": false, "least_direct_gap_eV": 0.7, "density_g_per_cm3": 2.14, "volume_Å3_per_atom": 34.16, "magnetic_order": "none", "dimensions_of_bonding": 3, "is_polar": false, "nearest_neighbours_Å": {"Li–As": 2.41, "K–As": 3.32, "K–Li": 3.32}, "neighbours": {"K1": "3 Li at 3.32 Å and 8 K (2 at 3.81 and 6 at 4.00 Å)", "K2": "3 As at 3.32 Å, 6 K (3 at 3.66 and 3 at 4.00 Å) and 3 Li at 4.00 Å", "K3": "4 As (1 at 3.35 and 3 at 3.60 Å) and 7 K (3 at 3.66, 1 at 3.81 and 3 at 3.85 Å) [KAs₄ tetrahedron, angles 106 to 113°]", "Li": "2 As at 2.41 Å (180° apart) and 3 K at 3.32 Å", "As": "1 Li at 2.41 Å and 7 K (3 at 3.32, 1 at 3.35 and 3 at 3.60 Å) [distorted AsLiK₇ cube]"}, "lowest_mixture_of_other_formulas": [{"formula": "K3As", "space_group": "P6_3/mmc", "share_of_atoms": 0.75, "formation_energy_eV_per_atom": -0.468, "structure_is_from": "the Materials Project"}, {"formula": "KLi2As", "space_group": "Pmmn", "share_of_atoms": 0.25, "formation_energy_eV_per_atom": -0.713, "structure_is_from": "the Materials Project"}], "energy_above_that_mixture_meV_per_atom": 10}, "notes_on_the_results": {"notes": ["With a gap as narrow as this crystal's, r²SCAN+rVV10 can put the wrong valley lowest, as it does in Ge.", "In a separate calculation of its elastic constants at 0 K, a strain lowered the structure's energy, so it came out mechanically unstable. These values are for it undistorted.", "The relaxed crystal is itself among the listed phases, one from Alexandria.", "No moments survive from a start with parallel spins.", "The band gap is indirect, from M to Γ. The least direct gap lies at Γ.", "At its size, the gap in r²SCAN+rVV10 is typically 20 to 40% too narrow, by our tests, and can be under half the real one."], "on_the_method": {"known_error": "On compounds with a large volume per atom in our tests, it missed measured formation enthalpies by 0.06 eV per atom and volumes by 1.7% on average. Its competing phases and elements may have used any of our builds. Put on one zero, their energies agreed within 0.13 meV per atom in nine of ten, but about one magnetic run in fifty ended in another state."}}, "run_times": {"relaxation_and_ground_state": ["The learned potential PET-MAD, first guess at the structure, which DFT may not use (16 atoms): 11 s on 4 vCPUs (AMD EPYC).", "r²SCAN+rVV10 single point, 2 runs (16 atoms): 25 s (98 k-points) and 26 s (32 k-points, spin-polarised) on 4 vCPUs.", "r²SCAN+rVV10 relaxation (16 atoms, 50 k-points, 5 steps): 12 s on 16 vCPUs (Intel Xeon).", "r²SCAN+rVV10 single point with band energies, 2 runs (16 atoms, 72 k-points): 5 s (bands at 8 k-points) and 8 s (bands at 47 k-points) on 16 vCPUs (AMD EPYC).", "Together these used 11 vCPU-minutes."]}}